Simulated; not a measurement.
{"property": "hyperfine couplings of a paramagnetic defect, as ESR and ENDOR would see them", "host": "orthorhombic Si₂N₂O", "formula": "Si2N2O", "defect": "a vacancy of O", "symbol": "v_O", "charge": 1, "spin_S": "1/2", "method": "Every coupling is calculated by DFT, and not measured, in the plane-wave PAW program VASP 6.6.1 (a patched build), with the tensors as in Szász, Hornos, Marsman and Gali (Phys. Rev. B 88, 075202). Each is under its method's name: the screened hybrid HSE06; DD-PBE0, an unscreened hybrid with a share of 1/ε∞ = 0.311 of exact exchange (with ε∞ from r²SCAN in our DFT code); the meta-GGA r²SCAN; or the GGA PBEsol. With less exact exchange a trapped carrier tends to spread further. The cell has 160 sites, on r²SCAN's lattice from our DFT code, with the Γ point alone, a cutoff of 400 eV and the PAW files N, O and Si_GW. The starting structure and the spin came from an earlier search over sites, shapes and spins, in r²SCAN and HSE06 in our DFT code. HSE06 relaxed it at that spin, aiming at forces under 0.05 eV/Å. Each method was then made self-consistent at that one structure and spin, from HSE06's orbitals. The contact term includes VASP's perturbative term for the core's polarisation at N and O, which VASP finds with a GGA's potential in every method. It leaves out the frozen core's polarisation at Si. The calculation is scalar-relativistic, with no spin–orbit coupling, and so has no g shift and no orbital term. It has no vibrations either. Nuclear spins, moments and abundances are from EasySpin's table, after Stone (IAEA INDC(NDS)-0658 and 0650).", "lab_check": "For nuclei other than transition-metal guests' own, the method passed its check against 73 measured couplings of 45 centres: HSE06's median error in a coupling's size was 7%, with 65 within 30%. DD-PBE0's was 7%, r²SCAN's 10% and PBEsol's 19%. HSE06's median error in 16 measured quadrupole couplings' sizes was 8%, and 58 of 71 centres had the point group of their source's model. Signs weren't checked, and many of the measured values were read from abstracts or from others' tables. Another 8 measured centres have no finished calculation.", "known_error": "In tests in HSE06 on a few centres, the largest coupling of the atom with the most spin changed by up to 7% in a cell twice as large (5 centres, in SiC, AlN, Si₃N₄ and HfO₂), by up to 3% with a higher cutoff and finer grids (9 centres), and by under 1% when relaxed further (10). In the first two of those tests, weaker couplings changed by up to 11% and 6%. All of those were at the Γ point. For five more centres in smaller cells of InGaZnO₄, In₂O₃ and ZnO, three of them at a mean-value point, the higher cutoff and finer grids changed none by over 4%. In narrower gaps the spin reaches further, and the errors are larger: for Se⁺ in Si, in PBEsol, 512 sites on a mesh changed the nearest Si's coupling by about 20%, and a weaker one by over a factor of two. Each PAW file was tested on a few small radicals or free ions, against all-electron X2C in PySCF in the same functional, with the coupling's operator by our own code. Each isotope below has VASP's error in a for the worst test with s-like spin, and for the worst with pure p or d spin, whose a comes from polarisation alone, where there was such a test. Those errors are percentages of the all-electron HSE06 value, and a positive one lies on the side away from zero. With p or d spin, much of r²SCAN's and PBEsol's difference from HSE06 in a is this error in the core's treatment, so b and the atoms' spins compare the functionals more fairly. The field gradients weren't tested in that way. Quadrupole couplings of B, Zn, Ga, Ge and In may be somewhat off. Searching 61 defects again, with three times the random moves, found a lower state at 7 of their 183 stable charges (4%).", "definitions": "Couplings are for H = S·A·I, with the state's whole spin S, and include the sign of the isotope's magnetic moment. The isotropic part a is the contact term. The axial part b is half of the dipolar principal value of largest size, so an axial tensor has a + 2b along its axis and a − b across it. At g = 2, 28.0 MHz splits a line by 1 mT. Vzz is the electric field gradient's principal value of largest size, and η is |Vxx − Vyy|/|Vzz|. In the methods other than HSE06, b and Vzz are from the principal values whose axes lie nearest to HSE06's. An atom's spin is the net spin, in electrons, of all the space that is nearer to it than to any other atom, so a vacancy's is shared among its neighbours. The parts by angular momentum are those within its PAW sphere, which misses much of a diffuse orbital and can take in some of a neighbour's. Places are in Å from the defect's middle. They and the axes are in the Cartesian frame of the primitive cell below. A small v is a vacancy.", "notes": ["In the search this charge was never the lowest, at any Fermi level in the gap, so it would be seen only out of equilibrium, as after light or irradiation."], "structure_in_HSE06": {"in_words": "A 2-fold site of O is empty.", "atoms_as_element_x_y_z_spin": ["Si -1.64 0.37 -0.27 0.31", "Si 1.64 0.37 -0.27 0.31"]}, "spin_on_all_atoms_by_element": {"HSE06": {"N": 0.33, "O": 0.03, "Si": 0.64}, "DD-PBE0": {"N": 0.33, "O": 0.03, "Si": 0.65}, "r²SCAN": {"N": 0.34, "O": 0.03, "Si": 0.63}, "PBEsol": {"N": 0.36, "O": 0.04, "Si": 0.6}}, "isotopes": {"²⁹Si": {"I": "1/2", "γ/2π_MHz/T": -8.465, "natural_abundance_percent": 4.6832, "tests_on_radicals": {"with s-like spin": {"all_electron_a_in_HSE06_MHz": -416, "VASP's_error_percent": {"HSE06": 1, "r²SCAN": -5, "PBEsol": 2}}, "with pure p spin": {"all_electron_a_in_HSE06_MHz": -145, "VASP's_error_percent": {"HSE06": 3, "r²SCAN": -15, "PBEsol": 8}}, "VASP's_error_in_b_in_HSE06_percent": -1}}, "¹⁴N": {"I": "1", "γ/2π_MHz/T": 3.078, "Q_barn": 0.02044, "natural_abundance_percent": 99.632, "tests_on_radicals": {"with s-like spin": {"all_electron_a_in_HSE06_MHz": 127, "VASP's_error_percent": {"HSE06": 2, "r²SCAN": 13, "PBEsol": 5}}, "with pure p spin": {"all_electron_a_in_HSE06_MHz": 26.2, "VASP's_error_percent": {"HSE06": 6, "r²SCAN": 67, "PBEsol": 22}}, "VASP's_error_in_b_in_HSE06_percent": 3}}, "¹⁷O": {"I": "5/2", "γ/2π_MHz/T": -5.774, "Q_barn": -0.0256, "natural_abundance_percent": 0.038, "tests_on_radicals": {"with s-like spin": {"all_electron_a_in_HSE06_MHz": -275, "VASP's_error_percent": {"HSE06": 3, "r²SCAN": 15, "PBEsol": 6}}, "with pure p spin": {"all_electron_a_in_HSE06_MHz": -58.8, "VASP's_error_percent": {"HSE06": 5, "r²SCAN": 69, "PBEsol": 19}}, "VASP's_error_in_b_in_HSE06_percent": 2}}}, "about_the_shells": "No symmetry was imposed on the runs. The approximate point group has those of the crystal's operations that keep the nearby atoms within 0.07 Å (0.2 Å in a flexible network, if its bonds match), and the main spins and their couplings within 15%, in HSE06 or on a mesh if one was run. Spins and tensors are averaged over it, since the supercell and its k-point often have less symmetry than the defect. Where they split like nuclei by more than that, the group found is too low. A shell is the nuclei of one element that lie about as far from the defect's middle and whose principal values match within about 5% of the largest, by symmetry or by chance. Its values are their mean, and its place, neighbours and axis are those of one of them. Only the defect's own atoms, those with the most spin and the most strongly coupled are given, and none that lies nearly as close to the defect's image in the next cell. The values are for one frozen structure, whose spin can be gathered on fewer atoms than ESR finds. A real centre that hops or tunnels between like distortions shows their average, and one on another of the host's sites may differ.", "approximate_point_group": "Cs", "shells": [{"nucleus": "²⁹Si", "count": 2, "role": "the one with the most spin in HSE06", "place_Å": "-1.64 0.37 -0.27", "neighbours": "3 N at 1.69 to 1.70 Å", "spin_on_each_atom": {"HSE06": 0.308, "DD-PBE0": 0.311, "r²SCAN": 0.301, "PBEsol": 0.286}, "spin_in_its_sphere_in_HSE06": {"s": 0.019, "p": 0.057, "d": 0.017}, "isotropic_a_MHz": {"HSE06": -168, "DD-PBE0": -164, "r²SCAN": -192, "PBEsol": -179}, "axial_b_MHz": {"HSE06": -21.9, "DD-PBE0": -22.2, "r²SCAN": -22.0, "PBEsol": -20.1}, "principal_values_in_HSE06_MHz": [-211, -146, -145], "axis_of_b_in_HSE06": "0.98 -0.14 0.11"}, {"nucleus": "¹⁴N", "count": 2, "place_Å": "-1.92 1.86 0.51", "from_the_nearest_atom_with_the_most_spin_Å": 1.7, "neighbours": "3 Si at 1.70 to 1.75 Å", "spin_on_each_atom": {"HSE06": 0.051, "DD-PBE0": 0.051, "r²SCAN": 0.052, "PBEsol": 0.053}, "spin_in_its_sphere_in_HSE06": {"s": 0.006, "p": 0.033}, "isotropic_a_MHz": {"HSE06": 16.8, "DD-PBE0": 17.0, "r²SCAN": 18.3, "PBEsol": 16.1}, "core's_part_of_a_in_HSE06_MHz": -2.22, "axial_b_MHz": {"HSE06": 2.62, "DD-PBE0": 2.63, "r²SCAN": 2.75, "PBEsol": 2.59}, "principal_values_in_HSE06_MHz": [22.0, 14.3, 14.1], "axis_of_b_in_HSE06": "0.85 -0.41 -0.33", "quadrupole_coupling_eQVzz/h_MHz": {"HSE06": -2.27, "DD-PBE0": -2.29, "r²SCAN": -2.17, "PBEsol": -2.12}, "η_in_HSE06": 0.27}, {"nucleus": "¹⁴N", "count": 2, "place_Å": "-2.38 -0.93 0.52", "from_the_nearest_atom_with_the_most_spin_Å": 1.69, "neighbours": "3 Si at 1.69 to 1.75 Å", "spin_on_each_atom": {"HSE06": 0.054, "DD-PBE0": 0.053, "r²SCAN": 0.056, "PBEsol": 0.056}, "spin_in_its_sphere_in_HSE06": {"s": 0.005, "p": 0.035}, "isotropic_a_MHz": {"HSE06": 13.0, "DD-PBE0": 13.2, "r²SCAN": 14.7, "PBEsol": 12.3}, "core's_part_of_a_in_HSE06_MHz": -2.53, "axial_b_MHz": {"HSE06": 2.8, "DD-PBE0": 2.8, "r²SCAN": 3.0, "PBEsol": 2.77}, "principal_values_in_HSE06_MHz": [18.6, 10.3, 10.1], "axis_of_b_in_HSE06": "0.99 0.13 -0.07", "quadrupole_coupling_eQVzz/h_MHz": {"HSE06": -1.96, "DD-PBE0": -1.98, "r²SCAN": -1.85, "PBEsol": -1.82}, "η_in_HSE06": 0.42}, {"nucleus": "¹⁴N", "count": 2, "place_Å": "-1.92 0.48 -1.93", "from_the_nearest_atom_with_the_most_spin_Å": 1.69, "neighbours": "3 Si at 1.69 to 1.75 Å", "spin_on_each_atom": {"HSE06": 0.054, "DD-PBE0": 0.053, "r²SCAN": 0.055, "PBEsol": 0.057}, "spin_in_its_sphere_in_HSE06": {"s": 0.005, "p": 0.035}, "isotropic_a_MHz": {"HSE06": 12.9, "DD-PBE0": 13.1, "r²SCAN": 14.4, "PBEsol": 12.0}, "core's_part_of_a_in_HSE06_MHz": -2.55, "axial_b_MHz": {"HSE06": 2.83, "DD-PBE0": 2.82, "r²SCAN": 2.97, "PBEsol": 2.83}, "principal_values_in_HSE06_MHz": [18.5, 10.1, 9.96], "axis_of_b_in_HSE06": "0.86 -0.33 0.39", "quadrupole_coupling_eQVzz/h_MHz": {"HSE06": -2.01, "DD-PBE0": -2.04, "r²SCAN": -1.9, "PBEsol": -1.85}, "η_in_HSE06": 0.27}, {"nucleus": "²⁹Si", "count": 2, "place_Å": "2.87 3.11 -0.26", "from_the_nearest_atom_with_the_most_spin_Å": 3.0, "neighbours": "1 O at 1.62 Å and 3 N at 1.71 to 1.75 Å", "spin_on_each_atom": {"HSE06": 0.004, "DD-PBE0": 0.004, "r²SCAN": 0.005, "PBEsol": 0.005}, "spin_in_its_sphere_in_HSE06": {"s": 0.001, "p": 0.002, "d": 0.001}, "isotropic_a_MHz": {"HSE06": -7.92, "DD-PBE0": -7.84, "r²SCAN": -8.34, "PBEsol": -8.16}, "axial_b_MHz": {"HSE06": -0.93, "DD-PBE0": -0.93, "r²SCAN": -0.97, "PBEsol": -0.92}, "principal_values_in_HSE06_MHz": [-9.79, -7.11, -6.87], "axis_of_b_in_HSE06": "0.27 0.71 -0.65"}, {"nucleus": "¹⁷O", "count": 2, "place_Å": "-4.43 -0.43 -2.42", "from_the_nearest_atom_with_the_most_spin_Å": 3.62, "neighbours": "2 Si at 1.62 to 1.63 Å", "spin_on_each_atom": {"HSE06": 0.002, "DD-PBE0": 0.002, "r²SCAN": 0.003, "PBEsol": 0.003}, "spin_in_its_sphere_in_HSE06": {"p": 0.001}, "isotropic_a_MHz": {"HSE06": -3.35, "DD-PBE0": -3.2, "r²SCAN": -3.89, "PBEsol": -4.2}, "core's_part_of_a_in_HSE06_MHz": 0.19, "axial_b_MHz": {"HSE06": -0.36, "DD-PBE0": -0.34, "r²SCAN": -0.41, "PBEsol": -0.49}, "principal_values_in_HSE06_MHz": [-4.07, -3.03, -2.94], "axis_of_b_in_HSE06": "0.68 0.66 0.32", "quadrupole_coupling_eQVzz/h_MHz": {"HSE06": -5.4, "DD-PBE0": -5.43, "r²SCAN": -5.14, "PBEsol": -5.08}, "η_in_HSE06": 0.1}, {"nucleus": "¹⁷O", "count": 2, "place_Å": "-4.43 2.75 0.00", "from_the_nearest_atom_with_the_most_spin_Å": 3.68, "neighbours": "2 Si at 1.62 to 1.63 Å", "spin_on_each_atom": {"HSE06": 0.002, "DD-PBE0": 0.002, "r²SCAN": 0.003, "PBEsol": 0.003}, "spin_in_its_sphere_in_HSE06": {"p": 0.002}, "isotropic_a_MHz": {"HSE06": -3.03, "DD-PBE0": -2.97, "r²SCAN": -3.48, "PBEsol": -3.36}, "core's_part_of_a_in_HSE06_MHz": 0.23, "axial_b_MHz": {"HSE06": -0.4, "DD-PBE0": -0.39, "r²SCAN": -0.46, "PBEsol": -0.51}, "principal_values_in_HSE06_MHz": [-3.84, -2.67, -2.6], "axis_of_b_in_HSE06": "0.72 -0.52 0.46", "quadrupole_coupling_eQVzz/h_MHz": {"HSE06": -5.4, "DD-PBE0": -5.44, "r²SCAN": -5.15, "PBEsol": -5.09}, "η_in_HSE06": 0.07}, {"nucleus": "¹⁷O", "count": 2, "place_Å": "4.42 -2.66 0.01", "from_the_nearest_atom_with_the_most_spin_Å": 4.13, "neighbours": "2 Si at 1.62 to 1.63 Å", "spin_on_each_atom": {"HSE06": 0.003, "DD-PBE0": 0.003, "r²SCAN": 0.004, "PBEsol": 0.004}, "spin_in_its_sphere_in_HSE06": {"p": 0.002}, "isotropic_a_MHz": {"HSE06": -1.49, "DD-PBE0": -1.5, "r²SCAN": -1.75, "PBEsol": -1.37}, "core's_part_of_a_in_HSE06_MHz": 0.39, "axial_b_MHz": {"HSE06": -0.54, "DD-PBE0": -0.5, "r²SCAN": -0.62, "PBEsol": -0.71}, "principal_values_in_HSE06_MHz": [-2.56, -0.98, -0.92], "axis_of_b_in_HSE06": "-0.47 0.83 0.30", "quadrupole_coupling_eQVzz/h_MHz": {"HSE06": -5.48, "DD-PBE0": -5.51, "r²SCAN": -5.22, "PBEsol": -5.15}, "η_in_HSE06": 0.07}], "agreement_between_methods": {"about": "Each is against HSE06. The overlap is 1 − Σ|s − s′|/Σ(|s| + |s′|) over all atoms, and is 1 where their spins are the same. The counts and the mean are over the shells above that have a principal value of 5 MHz or more in HSE06, and the mean is of the changes' sizes, in the principal value whose axis lies nearest to that of HSE06's largest.", "DD-PBE0": {"overlap_of_the_atoms'_spins": 0.99, "shells_with_the_same_sign_of_a": "5 of 5", "same_strongest_shell": true, "mean_change_in_the_largest_principal_value_percent": 1}, "r²SCAN": {"overlap_of_the_atoms'_spins": 0.98, "shells_with_the_same_sign_of_a": "5 of 5", "same_strongest_shell": true, "mean_change_in_the_largest_principal_value_percent": 9}, "PBEsol": {"overlap_of_the_atoms'_spins": 0.96, "shells_with_the_same_sign_of_a": "5 of 5", "same_strongest_shell": true, "mean_change_in_the_largest_principal_value_percent": 4}}, "host_crystal": {"space_group": "Cmc2_1", "primitive_cell_Å": ["0.0000 0.0000 4.8559", "4.4423 2.7505 0.0000", "-4.4423 2.7505 0.0000"], "supercell_matrix": [[-2, 2, 1], [-2, -2, -1], [0, -2, 1]], "nearest_image_Å": 13.5}, "run_times": ["a rough start in PBEsol or PBEsol+U, an HSE06 relaxation, and the couplings in HSE06 and then in the three other methods, in VASP (159 atoms): 4,265 s on 16 vCPUs (AMD EPYC)."]}